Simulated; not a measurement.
{"formula": "IrPdPt6", "space_group": "P4/mmm", "property": "Bader charges", "method": {"name": "r²SCAN, with Bader's analysis of the density", "program": "our DFT code", "known_error": "In our tests on over 100 crystals, our DFT code's and VASP's mean charges of an element differed by 0.01 e in the median, and by about 0.3 e at most, in perchlorates, where our DFT code's match a calculation with all the electrons."}, "notes": ["A Bader charge is not an oxidation state: in a salt it's usually smaller, and in an alloy it also counts how the atoms share the space.", "Our own script averages the atoms' charges, and gives any maximum of the density on a bond between two like atoms of a non-metal or metalloid to those atoms.", "Electrons between the atoms, as in an electride, count as an atom's unless the density has a maximum there.", "The values leave out spin–orbit coupling."], "caution": "The crystal's structure or ground state is in some doubt; see the notes after the results.", "structure": {"cell": {"a": 3.926, "c": 7.841}, "sites": [["Ir", "1a", 0, 0, 0], ["Pd", "1b", 0, 0, 0.5], ["Pt", "1c", 0.5, 0.5, 0], ["Pt", "1d", 0.5, 0.5, 0.5], ["Pt", "4i", 0, 0.5, 0.2469]], "relaxed_in": "r²SCAN", "starting_structure": "a calculated one from the Alexandria database"}, "values": {"mean_charges_e": {"Ir": 0.2, "Pd": 0.14, "Pt": -0.06}, "mean_basin_volumes_Å3": {"Ir": 14.8, "Pd": 13.7, "Pt": 15.4}}, "ground_state": {"method": "r²SCAN", "program": "our DFT code", "energy_above_hull_meV_per_atom": 37, "magnetic_order": "ferromagnetic"}, "notes_on_the_results": {"notes": ["The remaining notes are on the crystal's structure and ground state.", "DFT often gives a metal weak moments that the real one lacks, so this one's may not be real.", "The ground state leaves out spin–orbit coupling, which is strong on Ir, and can change or remove the moments, and with them the order and any gap."]}, "run_times": {"this_property": ["Our DFT code, r²SCAN single point with Bader charges (8 atoms, 810 k-points, spin-polarised): 1.8 min on 4 vCPUs (Intel Xeon)."]}}